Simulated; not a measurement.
{"formula": "CsVN2", "space_group": "Fd-3m", "property": "lattice thermal conductivity", "of": {"temperature_K": 300}, "method": {"name": "the phonons' Boltzmann equation with three-phonon, four-phonon and isotope scattering, and wave-like tunnelling between branches, on forces from r²SCAN", "program": "The DFT code, phono3py 4.13 and FourPhonon 1.3, with our own scripts for the force constants", "known_error": "In our test of r²SCAN near 300 K on 44 crystals that are bonded in three dimensions, it lay typically 13% above single crystals' measured values and 50% above polycrystals', and one in ten was off by a factor of 2."}, "notes": ["The crystal is taken as perfectly ordered, and any mixing of its elements on one kind of site, as in a solid solution, would usually lower the conductivity, and greatly if their masses differ widely.", "The conductivity is a mean over directions, for the perfect lattice as it is at 0 K, whether or not that survives to this temperature.", "The force constants were fitted to the forces in 62 randomly displaced supercells, with Born charges found by perturbation theory with r²SCAN.", "The strongest bonds set the cubic forces' share, which says little of a loosely held atom.", "The carriers' medians are weighted by the heat that each mode carries, and that of the free path needn't be the product of the other two. These medians follow whichever modes still carry the heat, so more scattering can raise them.", "Branches are counted from the lowest at each wavevector.", "The phonons' mesh has 1,331 wavevectors, and a listed mode's share of the heat is that of all its equivalent wavevectors together. The modes nearest Γ also stand for the longer waves that the mesh misses, so their shares, and those of the lowest frequencies, depend on the mesh. The four-phonon rates are sampled at random, so the lifetime and share of a mode that is scattered mostly that way can be far off.", "Tunnelling between branches is in the conductivity, and is left out of the shares of the heat and of the medians.", "Wavevectors q are in the reciprocal axes of the conventional cell."], "values": {"conductivity_W_per_m_K": 8.2, "isotopically_pure_conductivity_W_per_m_K": 8.2, "conductivity_in_100_nm_grains_W_per_m_K": 7.6, "frequency_below_which_heat_is_carried_in_100_nm_grains_cm-1": {"50%": 218, "90%": 386}, "percent_of_heat_by_the_lowest_three_branches_in_100_nm_grains": 9, "lattice_thermal_diffusivity_mm2_per_s": 4.5, "isochoric_heat_capacity_MJ_per_m3_K": 1.82, "heat_carriers": {"median_free_path_nm": 5.6, "median_speed_km_per_s": 5.0, "median_lifetime_ps": 0.93, "percent_of_heat_capacity_that_carries_half_the_heat": 15}, "frequency_below_which_heat_is_carried_cm-1": {"50%": 217, "90%": 366}, "percent_of_heat_by_frequency_cm-1": {"0 to 100": 17, "100 to 200": 28, "200 to 300": 36, "300 to 400": 11, "400 to 500": 2, "500 to 600": 3, "over 600": 3}, "percent_of_heat_by_branch": {"1": 5, "2": 4, "3": 3, "4": 2, "5": 2, "6": 1, "7 to 24": 83}, "modes_that_carry_the_most_heat": [{"branch": 2, "at": "q = (1/11, 1/11, 1/11)", "equivalent_wavevectors": 8, "frequency_cm-1": 18, "speed_km_per_s": 2.5, "lifetime_ps": 46, "percent_of_heat": 1.3}, {"branch": 1, "at": "q = (1/11, 1/11, 1/11)", "equivalent_wavevectors": 8, "frequency_cm-1": 18, "speed_km_per_s": 2.5, "lifetime_ps": 46, "percent_of_heat": 1.3}, {"branch": 1, "at": "q = (3/11, 1/11, 1/11)", "equivalent_wavevectors": 24, "frequency_cm-1": 34, "speed_km_per_s": 2.5, "lifetime_ps": 18, "percent_of_heat": 1.1}, {"branch": 3, "at": "q = (1/11, 1/11, 1/11)", "equivalent_wavevectors": 8, "frequency_cm-1": 37, "speed_km_per_s": 4.9, "lifetime_ps": 9.9, "percent_of_heat": 1.1}, {"branch": 12, "at": "q = (7/11, 5/11, 1/11)", "equivalent_wavevectors": 48, "frequency_cm-1": 258, "speed_km_per_s": 7.7, "lifetime_ps": 1.0, "percent_of_heat": 0.9}, {"branch": 11, "at": "q = (5/11, 3/11, 1/11)", "equivalent_wavevectors": 48, "frequency_cm-1": 181, "speed_km_per_s": 7.3, "lifetime_ps": 0.92, "percent_of_heat": 0.8}, {"branch": 10, "at": "q = (7/11, 5/11, 3/11)", "equivalent_wavevectors": 48, "frequency_cm-1": 217, "speed_km_per_s": 7.6, "lifetime_ps": 0.88, "percent_of_heat": 0.8}, {"branch": 2, "at": "q = (2/11, 2/11, 0)", "equivalent_wavevectors": 12, "frequency_cm-1": 34, "speed_km_per_s": 2.7, "lifetime_ps": 20, "percent_of_heat": 0.8}], "heat_capacity_weighted_anharmonic_linewidth_percent_of_frequency": 2.4, "cubic_forces_at_classical_thermal_displacements_percent_of_harmonic": 15, "four_phonon_percent_of_heat_carrying_phonons_scattering": 17, "tunnelling_percent_of_conductivity": 15}, "structure": {"origin_choice": 2, "cell": {"a": 8.316}, "sites": [["Cs", "8a", 0.125, 0.125, 0.125], ["V", "8b", 0.375, 0.375, 0.375], ["N", "16d", 0.5, 0.5, 0.5]], "relaxed_in": "r²SCAN", "starting_structure": "a calculated one from the Materials Project"}, "ground_state": {"method": "r²SCAN", "program": "dft", "energy_above_hull_meV_per_atom": 0, "magnetic_order": "none"}, "notes_on_the_results": {"notes": ["The conductivity would be 19% higher without four-phonon scattering, and 4% lower in the relaxation-time approximation.", "Our own correction for the longest sound waves, which phono3py's mesh samples poorly, gives 2% of the conductivity.", "The grains' walls are taken to scatter every phonon. The conductivity in grains includes 1.2 W/(m K) of tunnelling, which was calculated again with the walls' scattering added to the modes' widths.", "Tunnelling isn't calculated again for the mean values without four-phonon scattering and with one isotope of each element, but is held at 1.2 W/(m K).", "By the fitted force constants, the lowest optical mode at Γ is 91 cm⁻¹, with 37% of its kinetic energy on V, 37% on Cs and 26% on N; and the lowest mode of the waves that double the cell, at X, is 41 cm⁻¹, moving the atoms mostly across the wavevector, with 96% of its kinetic energy on Cs. A mode can be low because its atoms are heavy, so these shares needn't show which atom is held most loosely.", "A separate calculation of its harmonic spectrum, by frozen waves, found no imaginary mode at its own wavevectors.", "The remaining notes are on the crystal's structure and ground state.", "At its size, the gap in r²SCAN is typically 20 to 40% too narrow, by our tests, and can be under half the real one."]}, "run_times": {"this_property": ["Drawing of randomly displaced supercells: 1 s on 4 vCPUs (AMD EPYC).", "r²SCAN single point, 64 runs: from 6 s (24 atoms, 12 k-points) to 66 s (32 atoms, 12 k-points) on 4 vCPUs, summing to 21 min.", "r²SCAN single point, 2 runs (40 atoms, 12 k-points): 10 to 11 s each on 16 vCPUs (Intel Xeon).", "r²SCAN DFPT permittivity and Born charges with their ground state (8 atoms, 7×7×7 k-mesh, further k-points of its own for the field's response): 26 s on 4 vCPUs (AMD EPYC 9R45).", "phono3py and FourPhonon, phonon Boltzmann transport with three-phonon scattering and randomly sampled four-phonon processes, after a fit of force constants to given forces (8 atoms, 1,331 three-phonon q-points): 52 s on 16 vCPUs (AMD EPYC).", "Together these used 1.7 vCPU-hours."]}}